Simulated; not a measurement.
{"formula": "RhSn2", "space_group": "I4/mcm", "property": "relaxed structure and ground state", "method": {"name": "PBEsol", "program": "dft", "in_general": "The crystal is relaxed with density functional theory in a plane-wave PAW code, using PBEsol, a GGA functional, with spin. DFT starts from a learned potential's guess (PET-MAD or PET-OMat) where that lies near the starting structure, and from the starting structure too where the guess goes far. A few collinear magnetic orders are tried wherever a moment survives, and the relaxation keeps the starting symmetry unless such an order lowers it. All this is at 0 K, for perfectly ordered crystals, without zero-point energy, spin–orbit coupling, a Hubbard U or long-range dispersion forces."}, "structure": {"cell": {"a": 6.406, "c": 5.663}, "sites": [["Rh", "4a", 0, 0, 0.25], ["Sn", "8h", 0.1621, 0.6621, 0]], "relaxed_in": "PBEsol", "starting_structure": "a measured one from the Crystallography Open Database", "before_relaxation": {"space_group": "I4/mcm", "cell": {"a": 6.41, "c": 5.656}, "sites": [["Rh", "4a", 0, 0, 0.25], ["Sn", "8h", 0.1605, 0.6605, 0]]}}, "values": {"volume_Å3_per_atom": 19.36, "density_g_per_cm3": 9.73, "formation_energy_eV_per_atom": -0.441, "band_gap_eV": 0.0, "magnetic_order": "none"}, "measured": ["Measured at an unlisted temperature: a = 6.410 Å and c = 5.656 Å (Havinga et al., Journal of the Less-Common Metals 27, 169, 1972; COD 1523795). The relaxed volume is the same. In the measured cell, the relaxed fractional coordinates put every atom within 0.02 Å of its measured place."], "notes_on_the_results": {"notes": ["Relaxed RhSn₂: space group I4/mcm, 6 atoms in the primitive cell, 19.36 Å³ per atom, 9.73 g/cm³", "Neighbours: Rh has 8 Sn at 2.79 Å and 2 Rh at 2.83 Å. Sn has 4 Rh at 2.79 Å and 11 Sn at 2.94 to 3.51 Å.", "Formation energy: −0.441 eV per atom, from fcc Rh (space group Fm-3m) and white Sn (space group I4_1/amd; PBEsol puts this form 26 meV per atom lower than grey Sn).", "Magnetism: no moments. No lower state came from starting with parallel spins.", "Band gap (PBEsol): none, so it is a metal. The density of states at the Fermi level, averaged over about 0.1 eV, is 0.40 per eV per atom."]}, "run_times": {"this_calculation": ["PBEsol single point, 5 runs (6 atoms): from 4 s (72 k-points, spin-polarised) to 6 s (9×9×9 k-mesh) on 4 vCPUs (AMD EPYC), summing to 24 s.", "PBEsol relaxation, 2 runs (6 atoms): 7 s (7×7×7 k-mesh, 5 steps) and 8 s (9×9×9 k-mesh, 4 steps) on 4 vCPUs (AMD EPYC).", "PBEsol single point with band energies (6 atoms, 360 k-points, bands at 163 k-points): 17 s on 4 vCPUs (Intel Xeon).", "Together these used 3.7 vCPU-minutes."]}}